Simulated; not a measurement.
{"property": "capture of carriers at a defect's level", "host": "bulk 2H-WS₂", "formula": "WS2", "space_group": "P6_3/mmc", "defect": "a vacancy of W", "symbol": "v_W", "level": "(-2/-3)", "series": ["Capture at the levels of v_W in bulk 2H-WS₂", "Capture at the (-2/-3) level of v_W in bulk 2H-WS₂, alone and with a neighbouring defect", "Capture at the (-2/-3) level of defects on a site of W in bulk 2H-WS₂", "Capture at the (-2/-3) level of a vacancy on a cation's site, in several hosts"], "method": "Every value is calculated by DFT, and not measured, in our plane-wave PAW DFT code. Each is under its method's name: the screened hybrid HSE06; DD-r²SCAN, which is r²SCAN with a share of 1/ε∞ = 0.092 of unscreened exact exchange; the middle-range hybrid HISS; or plain r²SCAN, whose gap is too narrow. The cell has 120 sites, on the measured lattice (Schutte et al., Journal of Solid State Chemistry, 1987, doi:10.1016/0022-4596(87)90057-0), with one mean-value k-point and smooth cutoffs centred on 330 eV (HSE06, DD-r²SCAN, HISS and r²SCAN). Each charge's start came from a search of many sites, shapes and spins in r²SCAN and HSE06, on an earlier build. HSE06 relaxed those starts. To find two states that a downhill path joins, one charge's structure is then given the other charge and relaxed. Each method relaxed both states at those spins, and followed each along the line through the minima, with closed shells kept unpolarised. Lower electronic states were searched for at both minima's structures, and not at the other points. The points take a looser SCF tolerance than the default, which moved a test's energy by under 0.2 meV. Where the carrier leaves its orbital on the defect, the difference of the two curves is extended as a straight line. Levels have Kumagai and Oba's correction (Phys. Rev. B 89, 195205), and count from that method's own band edges. Cross-sections follow Alkauskas, Yan and Van de Walle (Phys. Rev. B 90, 075202), on each method's anharmonic curves. All take HSE06's electron–phonon coupling with the bands within 26 meV of the edge, uncorrected for the cell's charge, and a point charge's Sommerfeld factor at HSE06's harmonic mean mass. That analysis is by our own code. There is no spin–orbit coupling, dispersion term, vibrational entropy or narrowing of the gap by vibrations.", "lab_check": {"result": "This kind missed most of the marks that were set before it was compared with measurements. Only its levels passed. The figures are HSE06's, mostly for Si, Ge and GaN, and no gate oxide or silicon nitride was checked.", "levels": "Passed in HSE06 and DD-r²SCAN, and missed in the other two. 55 of 57 were found, and missed by 0.13 eV on average (10% of the gap), and by up to 0.67. DD-r²SCAN's missed by 0.13, HISS's by 0.18 and r²SCAN's by 0.28. Differences within a host missed by 0.14 eV, which is 90% of their mean size, though those over 0.2 eV had the right sign in 93% of pairs. The only three in oxides (Ga₂O₃ and ZnO) were all about 0.4 eV too shallow (34 to 71% of their depth). HSE06's gaps of GaN and AlN are 8% too narrow, and the other hybrids' 5 to 16% too wide. Oxides' gaps may be further off.", "relaxation_energies": "Missed. 20 were too large by 0.17 eV on average (53% of the measured mean), as an offset and not a factor, and the other hybrids' were larger still. In GaN about 0.07 eV of that comes from how the measured ones are defined. Changes within a host were good to 28%, and those over 0.1 eV had the right sign in 96% of pairs. Ten phonon energies were 37% too low, largely as they leave out the ions beyond the cell.", "light": "Missed. All 16 energies were too low, by 0.45 eV on average (17%; DD-r²SCAN's missed by 12% and HISS's by 11%) and by up to 1.3 in ZnO, though changes over 0.2 eV within a host all had the right sign. Ten widths in GaN were within 11% on average, but their order was unreliable.", "cross_sections": "Missed badly. 30 of 44 got a value. The 16 that release under three times their relaxation energy were off by a median factor of 10, and by up to 10⁵. The other 14 were off by a median factor of about 6,000, and by up to 10¹⁰ or more, nearly all too low, as were all 7 at attractive centres.", "barriers": "Missed. The cross-sections' own had a value for only 11, which missed by 0.02 eV on average, or as much as their size. Of the 16 classical barriers on the curves, 8 were under 0.1 eV, and the rest were 0.12 to 2.3 eV. So a high barrier or a small cross-section here doesn't show that the real capture is slow."}, "known_error": "A random sample, of 69 levels of 25 defects, was repeated in HSE06 in a cell about twice as large, at one k-point. In gaps over 2 eV the levels moved by 0.3% of the gap on average, the relaxation energies by 1.5% of their mean and the barriers by 5% of theirs. In narrower gaps those were 1.3%, 7% and 27%, the last mostly in a few cases. Cross-sections typically moved under twofold, but at worst by over 10⁵ (in Ge). By the later, fuller set of those repeats, about one in nine distances between the minima, and one in seven Huang–Rhys factors, moved by 10% or more. Searching 26 crossings in all coordinates changed their barriers by about 20% of their mean, and lowered 5 by over 0.1 eV. In a small cell, VASP's HSE06 repeated 172 sums of the two relaxation energies to 0.3% of their mean in the wider gaps, and to 0.5% in the narrower. In one more it ended in another electronic state, and was 55% higher. A barrier that rests on an extended curve is rough. Searching 61 defects again, with three times the random moves, found a lower state at 7 of their 183 stable charges (4%).", "definitions": "Q is the mass-weighted distance along the straight line from the higher charge's minimum (x = 0) to the lower's (x = 1). A charge's relaxation energy is its energy at the other's structure above its own minimum. Its phonon energy is from the cell's curvature along Q about that minimum, and its Huang–Rhys factor counts the phonons in its relaxation. A barrier on the curves is the least classical energy at which the two states meet, with the carrier at its band's edge. Tunnelling or a crossing off the line can make a real activation energy far lower, and a repulsive centre's field adds to it. Marcus's is (released − λ)²/4λ, for the mean relaxation energy λ, where the two are within twofold. A capture is inverted if it releases more than the final charge's relaxation energy. Light's energies are vertical ones, between the level and that band's edge. They're given where they lie in the gap and both charges keep the carrier on the defect, and don't show that it glows. A width is at half height, for a Gaussian. It takes one vibration along the line for all those in the cell, and so is narrower than they would give wherever soft and stiff ones both take part. A cross-section is for direct capture by many phonons alone, into one final structure, and is the coefficient over √(3kT/m), with the density-of-states mass. It leaves out capture through excited or hydrogen-like states, other vibrations, Auger capture and light, so a real one can be far larger. The carrier is taken to be in its band, though many oxides trap holes by themselves. A host's atom between the sites, with an empty site beside it, has sometimes just swung aside by about 1 Å, with its bonds whole. A small v is a vacancy.", "notes_with_values_in_HSE06_unless_they_name_another_method": ["Some of these results are doubtful; see the notes after them."], "band_gap_eV": {"HSE06": 1.51, "DD-r²SCAN": 1.51, "HISS": 1.65, "r²SCAN": 1.09}, "distance_between_the_minima_u½Å": {"HSE06": 1.43, "DD-r²SCAN": 1.38, "HISS": 1.03, "r²SCAN": 1.27}, "longest_move_of_an_atom_Å": {"HSE06": 0.06, "DD-r²SCAN": 0.05, "HISS": 0.04, "r²SCAN": 0.05}, "states": [{"charge": -2, "net_spin_μB": 2, "structure_in_HSE06": "A 6-fold site of W is empty.", "relaxation_energy_eV": {"HSE06": 0.07, "DD-r²SCAN": 0.07, "HISS": 0.04, "r²SCAN": 0.06}, "phonon_energy_meV": {"HSE06": 17, "DD-r²SCAN": 17, "HISS": 18, "r²SCAN": 17}, "Huang_Rhys_factor": {"HSE06": 4.4, "DD-r²SCAN": 4.0, "HISS": 2.4, "r²SCAN": 3.4}}, {"charge": -3, "net_spin_μB": 1, "structure_in_HSE06": "A 6-fold site of W is empty.", "relaxation_energy_eV": {"HSE06": 0.06, "DD-r²SCAN": 0.06, "HISS": 0.04, "r²SCAN": 0.05}, "phonon_energy_meV": {"HSE06": 16, "DD-r²SCAN": 17, "HISS": 17, "r²SCAN": 17}, "Huang_Rhys_factor": {"HSE06": 3.6, "DD-r²SCAN": 3.4, "HISS": 2.4, "r²SCAN": 3.1}}], "agreement_between_methods": {"the_level_lies": {"in the gap's upper half": "HSE06, DD-r²SCAN and HISS", "outside the gap": "r²SCAN"}, "the_lower_barrier_on_the_curves_is": {"the electron's": "HSE06, DD-r²SCAN, HISS and r²SCAN"}, "the_electron's_capture_is": {"inverted": "HSE06, DD-r²SCAN and HISS", "not inverted": "r²SCAN"}, "the_hole's_capture_is": {"inverted": "HSE06, DD-r²SCAN, HISS and r²SCAN"}, "range_of_λ_among_the_hybrids_as_percent_of_its_mean": 43}, "atoms_in_HSE06": {"orbital_that_takes_the_carrier": "By Löwdin's projections at x = 0.5 and one k-point, which can make like atoms differ, it has 22% on W3 (mostly d), 21% on W2 (mostly d), 9% on W4 (mostly d) and 8% on W1 (mostly d), and 4% on the half of the atoms that is furthest from the defect.", "bonds_and_near_distances_that_change_most_Å_from_-2_to_-3": ["W2–W3 3.28 → 3.18", "S4–S3 4.497 → 4.443", "S2–S1 4.482 → 4.429", "S2–S3 3.272 → 3.229", "W1–S1 2.344 → 2.326", "S8–W2 2.404 → 2.386", "W2–S1 2.345 → 2.364", "S7–W2 2.405 → 2.386", "W1–S3 2.344 → 2.327", "W2–S3 2.346 → 2.364"], "shortest_distances_between_a_vacancy's_neighbours_Å": ["S–S 3.07 → 3.04 (3.13 in the perfect crystal)", "S–S 3.08 → 3.04 (3.13 in the perfect crystal)", "S–S 3.07 → 3.08 (3.13 in the perfect crystal)", "S–S 3.27 → 3.23 (3.15 in the perfect crystal)", "S–S 3.27 → 3.23 (3.15 in the perfect crystal)", "S–S 3.28 → 3.29 (3.15 in the perfect crystal)"], "columns": "atom | place at x = 0, in Å from the defect's middle | move to x = 1, in Å | moments at x = 0 and 1, in μB | Bader charges likewise", "nearest_atoms": ["S1 | -1.63 0.94 1.53 | 0.02 -0.01 -0.02 | 0.05 0.04 | -0.69 -0.71", "S2 | 0.00 -1.89 -1.53 | 0.00 0.03 0.02 | 0.04 0.04 | -0.69 -0.71", "S3 | -1.64 0.95 -1.54 | 0.02 -0.01 0.02 | 0.05 0.04 | -0.69 -0.71", "S4 | 0.00 -1.89 1.54 | 0.00 0.03 -0.02 | 0.04 0.04 | -0.69 -0.71", "S5 | 1.65 0.95 -1.53 | 0.03 0.02 0.00 | 0.04 -0.01 | -0.69 -0.71", "S6 | 1.65 0.95 1.54 | 0.03 0.02 0.00 | 0.04 -0.01 | -0.69 -0.71", "W1 | -1.63 2.71 0.00 | -0.02 -0.02 0.00 | 0.24 0.09 | 1.56 1.55", "W2 | -3.17 0.06 0.00 | 0.01 -0.06 0.00 | 0.24 0.00 | 1.56 1.50", "W3 | -1.53 -2.78 0.00 | -0.04 0.04 0.00 | 0.24 -0.03 | 1.55 1.50", "W4 | 1.53 -2.78 0.00 | -0.02 -0.01 0.00 | 0.23 0.06 | 1.56 1.54", "S7 | -3.10 -1.79 1.53 | -0.03 -0.01 0.02 | 0.02 0.01 | -0.76 -0.77", "S8 | -3.10 -1.79 -1.53 | -0.03 -0.01 -0.02 | 0.02 0.01 | -0.76 -0.77"]}, "curves_in_HSE06": {"columns": "x | Q in u½Å | the cell's energy in eV above its own minimum, of v_W(-2) | of v_W(-3). Brackets mark a point that the curve leaves out, as one charge's electrons are changing their state there or before it, and a dash one that wasn't obtained.", "points": ["-5.91 | -8.47 | 2.607 | –", "-4.43 | -6.35 | 1.418 | –", "-2.95 | -4.23 | 0.610 | –", "-1.39 | -1.99 | 0.133 | (0.071)", "0.00 | 0.00 | 0.000 | 0.060", "0.25 | 0.36 | 0.005 | 0.034", "0.50 | 0.72 | 0.018 | 0.016", "0.75 | 1.07 | 0.041 | 0.004", "1.00 | 1.43 | 0.074 | 0.000", "2.48 | 3.55 | 0.476 | 0.160", "3.83 | 5.49 | (0.996) | 0.618", "5.18 | 7.43 | – | 1.420", "6.54 | 9.37 | – | 2.627"]}, "host_crystal": {"primitive_cell_Å": ["3.1530 0.0000 0.0000", "-1.5765 2.7306 0.0000", "0.0000 0.0000 12.3230"], "supercell_matrix": [[0, -4, 0], [1, 0, 1], [-5, -3, 0]], "nearest_image_Å": 12.6, "means_over_directions_in_r²SCAN": {"optical_permittivity": 10.84, "static_permittivity": 10.9}, "masses_of_one_band_and_valley_in_HSE06": {"electron": {"density_of_states": 0.49, "harmonic_mean": 0.48}, "hole": {"density_of_states": 0.6, "harmonic_mean": 0.59}}}, "notes_on_the_results": {"notes_with_values_in_HSE06_unless_they_name_another_method": ["In the search for starts v_W(-2) had another spin within 0.1 eV, so its spin is undecided.", "In HSE06, DD-r²SCAN and HISS the charge correction of v_W(-3) is large or fits poorly, so the level is less sure.", "In r²SCAN the level lies outside the gap, so one of the two charges would give up its carrier to a band.", "In r²SCAN the carrier changes its orbital on the defect between the minima. The curves keep to one orbital, so barriers beyond that change are less sure."]}, "run_times": ["HSE06 relaxation and search for lower electronic states in our DFT code, 3 runs (119 atoms): 26 to 46 s each on one H100.", "HSE06 in our DFT code: both charges' relaxations, the points of both curves, and the searches for lower electronic states (119 atoms): 208 s on one H100.", "HSE06 relaxation of the perfect supercell, and band edges in the primitive cell, in our DFT code (120 atoms): 12 s on one H100.", "HSE06 electron–phonon couplings with the band edges in our DFT code (119 atoms): 91 s on one H100.", "DD-r²SCAN in our DFT code: both charges' relaxations, the points of both curves, and the searches for lower electronic states (119 atoms): 172 s on one H100.", "DD-r²SCAN relaxation of the perfect supercell, and band edges in the primitive cell, in our DFT code (120 atoms): 12 s on one H100.", "HISS in our DFT code: both charges' relaxations, the points of both curves, and the searches for lower electronic states (119 atoms): 235 s on one H100.", "HISS relaxation of the perfect supercell, and band edges in the primitive cell, in our DFT code (120 atoms): 24 s on one H100.", "r²SCAN in our DFT code: both charges' relaxations, the points of both curves, and the searches for lower electronic states (119 atoms): 945 s on 32 vCPUs (AMD EPYC 9755).", "r²SCAN relaxation of the perfect supercell, and band edges in the primitive cell, in our DFT code (120 atoms): 13 s on 32 vCPUs (AMD EPYC)."]}